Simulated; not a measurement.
{"formula": "C4H16B5NO11", "space_group": "P1", "property": "orbital make-up of the electronic states", "method": {"name": "r²SCAN+rVV10, with Löwdin's projections of the states", "program": "our DFT code", "known_error": "In our tests on 61 crystals, our DFT code and VASP agreed within 0.05 eV on a centre and 1 point on a share nine times in ten, but another choice of orbitals often changes a share by 10 to 60% of itself, and typically moves a centre by 0.1 eV, or by 0.3 for an early metal's d and 0.7 for a metal's p."}, "notes": ["Our DFT code projects the states on free atoms' orbitals, made orthogonal by Löwdin's method, and our own script averages over energy, so counts and shares are approximate.", "A shell's centre is the mean energy of the middle 80% of its filled states, over all its element's atoms, and its marks are the means around their 10% and 90% points. Its count includes its share of the bonds, so a formally empty shell has one too.", "Energies are from the valence-band top, and states are counted down to −12 eV. A shell may have gaps between its marks, so its centre is a mean and needn't be a level. Weight in a distant band can pull a mark far out, and the centre too.", "The shares of the highest filled and the lowest empty state are means over any states that are degenerate with them. Those within 0.3 eV can differ, since a flatter band nearby can outweigh that state.", "The remaining notes are on the crystal's structure and ground state.", "In a crystal of molecules, the gap in r²SCAN+rVV10 was typically 35 to 45% narrower than by G₀W₀ in our tests."], "caution": "Some of these results are doubtful; see the notes after them.", "values": {"filled_shells": {"C 2p": {"electrons_per_atom": 3.0, "centre_eV": -3.83, "lower_mark_eV": -8.2, "upper_mark_eV": -1.6}, "H 1s": {"electrons_per_atom": 0.6, "centre_eV": -5.29, "lower_mark_eV": -10.2, "upper_mark_eV": -2.0}, "B 2p": {"electrons_per_atom": 1.1, "centre_eV": -5.01, "lower_mark_eV": -7.7, "upper_mark_eV": -2.5}, "O 2p": {"electrons_per_atom": 4.9, "centre_eV": -3.31, "lower_mark_eV": -7.7, "upper_mark_eV": -0.9}, "N 2p": {"electrons_per_atom": 4.0, "centre_eV": -6.46, "lower_mark_eV": -8.3, "upper_mark_eV": -2.6}}, "shares_within_0.3_eV_of_the_valence_band_top_percent": {"O 2p": 66, "C 2p": 21, "H 1s": 8, "N 2p": 2, "the rest": 3}, "shares_within_0.3_eV_of_the_conduction_band_bottom_percent": {"H 1s": 34, "C 2p": 3, "B 2p": 3, "O 2p": 2, "the rest": 59}, "shares_of_the_highest_filled_state_percent": {"O 2p": 67, "C 2p": 21, "H 1s": 7, "N 2p": 2, "the rest": 3}, "shares_of_the_lowest_empty_state_percent": {"H 1s": 35, "C 2p": 3, "B 2p": 1, "O 2p": 1, "the rest": 60}}, "structure": {"cell": {"a": 8.746, "b": 9.381, "c": 9.658, "alpha": 73.68, "beta": 74.71, "gamma": 62.94}, "sites": [["C", "1a", 0, 0, 0], ["C", "1a", 0.0453, 0.4421, 0.7784], ["C", "1a", 0.0274, 0.7152, 0.6234], ["C", "1a", 0.1132, 0.7909, 0.22], ["C", "1a", 0.1351, 0.8321, 0.0531], ["C", "1a", 0.3182, 0.8183, 0.9873], ["C", "1a", 0.7565, 0.6632, 0.7219], ["C", "1a", 0.9507, 0.5881, 0.6678], ["H", "1a", -0.0057, 0.6975, 0.0733], ["H", "1a", 0.0098, 0.0247, 0.8812], ["H", "1a", 0.0215, 0.0916, 0.0313], ["H", "1a", 0.1112, 0.4649, 0.4965], ["H", "1a", 0.0852, 0.7373, 0.9003], ["H", "1a", 0.1229, 0.8847, 0.2593], ["H", "1a", 0.184, 0.3841, 0.7364], ["H", "1a", 0.167, 0.6553, 0.5852], ["H", "1a", 0.193, 0.0138, 0.5669], ["H", "1a", 0.2071, 0.5932, 0.0197], ["H", "1a", 0.2162, 0.6726, 0.2552], ["H", "1a", 0.3355, 0.8427, 0.8683], ["H", "1a", 0.3368, 0.9093, 0.0224], ["H", "1a", 0.4161, 0.6972, 0.0237], ["H", "1a", 0.4228, 0.8463, 0.4265], ["H", "1a", 0.4351, 0.3475, 0.4193], ["H", "1a", 0.431, 0.2948, 0.98], ["H", "1a", 0.6151, 0.0969, 0.3338], ["H", "1a", 0.6348, 0.1384, 0.7799], ["H", "1a", 0.6481, 0.5911, 0.3375], ["H", "1a", 0.7045, 0.5711, 0.7483], ["H", "1a", 0.6872, 0.7648, 0.6406], ["H", "1a", 0.7322, 0.7084, 0.8214], ["H", "1a", 0.8663, 0.8855, 0.3065], ["H", "1a", 0.8684, 0.0118, 0.0504], ["H", "1a", 0.8674, 0.4206, 0.1917], ["H", "1a", 0.8877, 0.8764, 0.7516], ["H", "1a", 0.9169, 0.4543, 0.545], ["H", "1a", 0.9412, 0.6252, 0.4423], ["H", "1a", 0.9919, 0.351, 0.8047], ["H", "1a", 0.969, 0.8077, 0.5323], ["H", "1a", 1.0303, 0.4809, 0.8793], ["B", "1a", 0.108, 0.2591, 0.207], ["B", "1a", 0.3023, 0.2982, 0.311], ["B", "1a", 0.4139, 0.0626, 0.1882], ["B", "1a", 0.4443, 0.6625, 0.5915], ["B", "1a", 0.4431, 0.4526, 0.7992], ["B", "1a", 0.6293, 0.9822, 0.9633], ["B", "1a", 0.6324, 0.7757, 0.1746], ["B", "1a", 0.6411, 0.3728, 0.5691], ["B", "1a", 0.7551, 0.1434, 0.4381], ["B", "1a", 0.9505, 0.1722, 0.5489], ["O", "1a", 0.1097, 0.1229, 0.5833], ["O", "1a", 0.1431, 0.3591, 0.2663], ["O", "1a", 0.2327, 0.1108, 0.1844], ["O", "1a", 0.3207, 0.3894, 0.3883], ["O", "1a", 0.3765, 0.8236, 0.5315], ["O", "1a", 0.3877, 0.6159, 0.7374], ["O", "1a", 0.3859, 0.4142, 0.9442], ["O", "1a", 0.433, 0.1556, 0.2786], ["O", "1a", 0.4984, 0.8879, 0.2492], ["O", "1a", 0.5031, 0.0975, 0.0377], ["O", "1a", 0.5487, 0.3365, 0.717], ["O", "1a", 0.5651, 0.5485, 0.511], ["O", "1a", 0.6247, 0.2857, 0.4729], ["O", "1a", 0.6908, 0.0201, 0.819], ["O", "1a", 0.7016, 0.821, 0.0316], ["O", "1a", 0.7034, 0.615, 0.2355], ["O", "1a", 0.7309, 0.0532, 0.364], ["O", "1a", 0.8242, 0.3193, 0.5782], ["O", "1a", 0.9146, 0.081, 0.4819], ["O", "1a", 0.9473, 0.3116, 0.1734], ["O", "1a", 0.9504, 0.7796, 0.2794], ["O", "1a", 1.0053, 0.79, 0.7392], ["N", "1a", 0.1044, 0.7063, 0.0087], ["N", "1a", 0.98, 0.5298, 0.5295]], "relaxed_in": "r²SCAN+rVV10", "starting_structure": "a measured one from the Crystallography Open Database"}, "ground_state": {"method": "r²SCAN+rVV10", "program": "our DFT code", "energy_above_hull_meV_per_atom": 43, "magnetic_order": "none"}, "notes_on_the_results": {"notes": ["What a shell has below the lowest energy that is counted, as in the 2s bands of N, O and F, is left out, so its count can be short. That limit may run through a band here, so the marks and centres of H 1s may depend on it.", "The rest of the states lies in shells that aren't named, such as most elements' outer s, or in no orbital, as between the atoms. At the conduction-band bottom it is so large that the named shells are a poor description."]}, "run_times": {"this_property": ["Our DFT code, r²SCAN+rVV10 single point with density of states (74 atoms, 36 k-points, 336-point k-mesh for the density of states): 6.6 min on 16 vCPUs (AMD EPYC)."]}}